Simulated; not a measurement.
{"formula": "V2CrRu", "space_group": "Fm-3m", "property": "relaxed structure and formation energy", "method": {"name": "r²SCAN", "program": "dft", "known_error": "On magnetic metals in our tests, it missed measured formation enthalpies by 0.08 eV per atom and volumes by 2% on average. Its competing phases and elements may have used any of our builds. Put on one zero, their energies agreed within 0.13 meV per atom in nine of ten, but about one magnetic run in fifty ended in another state."}, "notes": ["A learned potential took the relaxation's first steps, and DFT finished it. No distortion of lower symmetry was looked for, except any that an order of spins or orbitals brings, so the crystal may be unstable against one.", "The hull is built from a list of measured and predicted phases of these elements, in the same method. Most of those were relaxed by a learned potential and then loosely by DFT, which in a few left the potential's cell as it was.", "In our tests the cohesive energies of 22 transition metals missed by 0.4 eV per atom on average, and a compound carries its elements' errors in proportion.", "The states at the Fermi level are averaged over about 0.1 eV.", "The formation energy is relative to bcc V, antiferromagnetic bcc Cr and hcp Ru.", "The relaxed crystal is itself among the listed phases, one from the Materials Project.", "r²SCAN puts the magnetic metals Cr, Fe and Co too low in energy beside many of their compounds, so one that has been made can seem unstable, most of all where that element is among its competing phases. In our tests, the formation energies of CoSb, Co₂P, Zr₂Co, HfCo₂, FeGe, FeSi and Cr₃Si lay about 0.1 to 0.2 eV per atom above measured ones, but those of Pt's alloys with Cr or Fe (CrPt₃, FePt, FePt₃ and Fe₃Pt) lay about as far below.", "r²SCAN can give a metal moments that are too large, or that the real one lacks, and can choose the wrong order."], "caution": "Some of these results are doubtful; see the notes after them.", "structure": {"cell": {"a": 5.941}, "sites": [["V", "8c", 0.25, 0.25, 0.25], ["Cr", "4a", 0, 0, 0], ["Ru", "4b", 0.5, 0.5, 0.5]], "relaxed_in": "r²SCAN", "before_relaxation": {"source": "a calculated one from the Open Quantum Materials Database", "space_group": "Fm-3m", "cell": {"a": 5.893}, "sites": [["V", "8c", 0.25, 0.25, 0.25], ["Cr", "4a", 0, 0, 0], ["Ru", "4b", 0.5, 0.5, 0.5]]}}, "values": {"formation_energy_eV_per_atom": -0.254, "energy_above_hull_meV_per_atom": 26, "cohesive_energy_eV_per_atom": 5.04, "band_gap_eV": 0.0, "states_at_fermi_level_per_eV_per_atom": 0.54, "unenhanced_sommerfeld_coefficient_mJ_per_K2_per_mol_of_atoms": 1.27, "density_g_per_cm3": 8.07, "volume_Å3_per_atom": 13.11, "magnetic_order": "ferrimagnetic", "kind_of_order_is_decided_in_this_method": true, "net_moment_μB_per_formula_unit": 0.01, "dimensions_of_bonding": 3, "is_polar": false, "nearest_neighbours_Å": {"V–Cr": 2.57, "V–Ru": 2.57}, "neighbours": {"V": "4 Cr at 2.57 Å, 4 Ru at 2.57 Å and 6 V at 2.97 Å", "Cr": "8 V at 2.57 Å and 6 Ru at 2.97 Å", "Ru": "8 V at 2.57 Å and 6 Cr at 2.97 Å"}, "lowest_mixture_of_other_formulas": [{"formula": "V2Ru", "space_group": "I4/mmm", "share_of_atoms": 0.75, "formation_energy_eV_per_atom": -0.374, "structure_is_from": "OQMD"}, {"formula": "Cr", "share_of_atoms": 0.25}], "energy_above_that_mixture_meV_per_atom": 26}, "notes_on_the_results": {"notes": ["Another structure of this formula, one from OQMD in space group P4/mmm, lies 7 meV per atom below the crystal. That structure has a formation energy of −0.261 eV per atom and 12.9 Å³ per atom, and is listed with 4 atoms in its primitive cell. On its own mesh of k-points, that structure's gap is zero in r²SCAN."]}, "run_times": {"relaxation_and_ground_state": ["The learned potential PET-OMat, first guess at the structure, which DFT may not use (4 atoms): 7 s on 4 vCPUs (AMD EPYC).", "r²SCAN single point, 2 runs (4 atoms, spin-polarised): 7 s (6×6×6 k-mesh) and 9 s (8×8×8 k-mesh, light settings) on 4 vCPUs (AMD EPYC).", "r²SCAN relaxation (4 atoms, 9×9×9 k-mesh, spin-polarised, 6 steps): 6 s on 4 vCPUs (AMD EPYC).", "r²SCAN relaxation (4 atoms, 16×16×16 k-mesh, spin-polarised, 4 steps): 7 s on 16 vCPUs (AMD EPYC).", "r²SCAN single point, 14 runs (light settings): from 3 s (4 atoms, 9×9×9 k-mesh) to 13 s (8 atoms, 432 k-points, spin-polarised) on 4 vCPUs (AMD EPYC), summing to 97 s.", "r²SCAN single point with band energies (4 atoms, 16×16×16 k-mesh, bands at 145 k-points, spin-polarised): 14 s on 4 vCPUs (AMD EPYC).", "Together these used 11 vCPU-minutes."]}}